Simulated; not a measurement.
{"series": "on bare W(110): Ti(NMe₂)₄ loses one NMe₂ after another, the first as it arrives from the gas", "what_changes": "the number of ligands already lost", "about": "These values are gathered from the members' own records, and the series may have further members that aren't given here. A pair of members is compared in the methods that have both. The methods disagree on it if two put it in opposite orders, each by more than any stated margin, and it's otherwise too close to tell if one is within that margin. Signs are counted likewise. A percentage is null where the mean size is within the margin. Agreement between methods doesn't show that they're right.", "quantities": [{"quantity": "the barrier from the lowest earlier minimum on the surface to the saddle, in eV", "methods_and_checks": [{"for": ["0"], "about": "Plane-wave PAW DFT on slabs in the DFT code, with no zero-point terms. A learned potential proposed the structures, r²SCAN+rVV10 converged them, and any other method is a single point on those. This sort of step missed our check against measurements. Against 10 barriers from the gas to the dissociation of H₂, CH₄ and NH₃ on elemental metals, derived from experiments, r²SCAN+rVV10 was off by 0.34 eV on average (55% of their mean size), and too low in 9. Of 24 differences over 0.3 eV between those cases, r²SCAN+rVV10 had the right sign in 24, and was off by 0.26 eV (35%) on average. Most of the references are for a rigid face, where ours relaxes. That of H₂ on Ru is on the way in from the gas, where ours is a later saddle. No precursor was checked. RPBE has no dispersion term, so can put a state that dispersion binds, as it does a large adsorbed molecule, far too high. The methods' agreement is therefore also counted without it."}, {"for": ["1"], "about": "Plane-wave PAW DFT on slabs in the DFT code, with no zero-point terms. A learned potential proposed the structures, r²SCAN+rVV10 converged them, and any other method is a single point on those. This sort of step hasn't been checked against measurements. Where 17 of our saddles' energies from the gas were set against experiments, mostly for small molecules on silicon and metals, r²SCAN+rVV10 was off by 0.38 eV on average (70% of their mean size), and too low in 16. On the same structures the error was 0.30 eV (55%) in rev-vdW-DF2, 0.28 eV (51%) in RPBE. RPBE has no dispersion term, so can put a state that dispersion binds, as it does a large adsorbed molecule, far too high. The methods' agreement is therefore also counted without it."}], "members": [{"member": "0", "r²SCAN+rVV10": 0.54, "rev-vdW-DF2": 0.53, "RPBE": 0.52}, {"member": "1", "r²SCAN+rVV10": 0.38, "rev-vdW-DF2": 0.34, "RPBE": 0.28}], "agreement": {"margin": 0.03, "all methods but RPBE": {"on_each_member's_sign": {"agree": 2, "disagree": 0}, "on_each_pair's_order": {"agree": 1, "disagree": 0}}, "all methods": {"on_each_member's_sign": {"agree": 2, "disagree": 0}, "on_each_pair's_order": {"agree": 1, "disagree": 0}}, "rev-vdW-DF2 against r²SCAN+rVV10": {"on_each_member's_sign": {"agree": 2, "disagree": 0}, "on_each_pair's_order": {"agree": 1, "disagree": 0}, "mean_difference": -0.025, "mean_absolute_difference_as_percent_of_the_mean_size": 5.4, "mean_absolute_difference_in_changes_between_members_as_percent_of_their_mean_size": 18.7}, "RPBE against r²SCAN+rVV10": {"on_each_member's_sign": {"agree": 2, "disagree": 0}, "on_each_pair's_order": {"agree": 1, "disagree": 0}, "mean_difference": -0.06, "mean_absolute_difference_as_percent_of_the_mean_size": 13.0, "mean_absolute_difference_in_changes_between_members_as_percent_of_their_mean_size": 50.0}}}, {"quantity": "the largest rise on the whole way from the reactants to the products, any desorption included, in eV", "methods_and_checks": [{"for": ["0"], "about": "Plane-wave PAW DFT on slabs in the DFT code, with no zero-point terms. A learned potential proposed the structures, r²SCAN+rVV10 converged them, and any other method is a single point on those. This sort of step missed our check against measurements. Against 10 barriers from the gas to the dissociation of H₂, CH₄ and NH₃ on elemental metals, derived from experiments, r²SCAN+rVV10 was off by 0.34 eV on average (55% of their mean size), and too low in 9. Of 24 differences over 0.3 eV between those cases, r²SCAN+rVV10 had the right sign in 24, and was off by 0.26 eV (35%) on average. Most of the references are for a rigid face, where ours relaxes. That of H₂ on Ru is on the way in from the gas, where ours is a later saddle. No precursor was checked. RPBE has no dispersion term, so can put a state that dispersion binds, as it does a large adsorbed molecule, far too high. The methods' agreement is therefore also counted without it."}, {"for": ["1"], "about": "Plane-wave PAW DFT on slabs in the DFT code, with no zero-point terms. A learned potential proposed the structures, r²SCAN+rVV10 converged them, and any other method is a single point on those. This sort of step hasn't been checked against measurements. Where 17 of our saddles' energies from the gas were set against experiments, mostly for small molecules on silicon and metals, r²SCAN+rVV10 was off by 0.38 eV on average (70% of their mean size), and too low in 16. On the same structures the error was 0.30 eV (55%) in rev-vdW-DF2, 0.28 eV (51%) in RPBE. RPBE has no dispersion term, so can put a state that dispersion binds, as it does a large adsorbed molecule, far too high. The methods' agreement is therefore also counted without it."}], "members": [{"member": "0", "r²SCAN+rVV10": 0.54, "rev-vdW-DF2": 0.53, "RPBE": 0.52}, {"member": "1", "r²SCAN+rVV10": 0.38, "rev-vdW-DF2": 0.34, "RPBE": 0.28}], "agreement": {"margin": 0.03, "all methods but RPBE": {"on_each_member's_sign": {"agree": 2, "disagree": 0}, "on_each_pair's_order": {"agree": 1, "disagree": 0}}, "all methods": {"on_each_member's_sign": {"agree": 2, "disagree": 0}, "on_each_pair's_order": {"agree": 1, "disagree": 0}}, "rev-vdW-DF2 against r²SCAN+rVV10": {"on_each_member's_sign": {"agree": 2, "disagree": 0}, "on_each_pair's_order": {"agree": 1, "disagree": 0}, "mean_difference": -0.025, "mean_absolute_difference_as_percent_of_the_mean_size": 5.4, "mean_absolute_difference_in_changes_between_members_as_percent_of_their_mean_size": 18.7}, "RPBE against r²SCAN+rVV10": {"on_each_member's_sign": {"agree": 2, "disagree": 0}, "on_each_pair's_order": {"agree": 1, "disagree": 0}, "mean_difference": -0.06, "mean_absolute_difference_as_percent_of_the_mean_size": 13.0, "mean_absolute_difference_in_changes_between_members_as_percent_of_their_mean_size": 50.0}}}, {"quantity": "the reaction energy, in eV", "methods_and_checks": [{"for": ["0"], "about": "Plane-wave PAW DFT on slabs in the DFT code, with no zero-point terms. A learned potential proposed the structures, r²SCAN+rVV10 converged them, and any other method is a single point on those. This sort of step missed our check against measurements. Against 10 barriers from the gas to the dissociation of H₂, CH₄ and NH₃ on elemental metals, derived from experiments, r²SCAN+rVV10 was off by 0.34 eV on average (55% of their mean size), and too low in 9. Of 24 differences over 0.3 eV between those cases, r²SCAN+rVV10 had the right sign in 24, and was off by 0.26 eV (35%) on average. Most of the references are for a rigid face, where ours relaxes. That of H₂ on Ru is on the way in from the gas, where ours is a later saddle. No precursor was checked. RPBE has no dispersion term, so can put a state that dispersion binds, as it does a large adsorbed molecule, far too high. The methods' agreement is therefore also counted without it."}, {"for": ["1"], "about": "Plane-wave PAW DFT on slabs in the DFT code, with no zero-point terms. A learned potential proposed the structures, r²SCAN+rVV10 converged them, and any other method is a single point on those. This sort of step hasn't been checked against measurements. Where 17 of our saddles' energies from the gas were set against experiments, mostly for small molecules on silicon and metals, r²SCAN+rVV10 was off by 0.38 eV on average (70% of their mean size), and too low in 16. On the same structures the error was 0.30 eV (55%) in rev-vdW-DF2, 0.28 eV (51%) in RPBE. RPBE has no dispersion term, so can put a state that dispersion binds, as it does a large adsorbed molecule, far too high. The methods' agreement is therefore also counted without it."}], "members": [{"member": "0", "note": "On a finer k-mesh, r²SCAN+rVV10 gives -4.25 eV.", "r²SCAN+rVV10": -4.3, "rev-vdW-DF2": -3.79, "RPBE": -0.8}, {"member": "1", "r²SCAN+rVV10": -0.11, "rev-vdW-DF2": -0.12, "RPBE": -0.11}], "agreement": {"margin": 0.03, "all methods but RPBE": {"on_each_member's_sign": {"agree": 2, "disagree": 0}, "on_each_pair's_order": {"agree": 1, "disagree": 0}}, "all methods": {"on_each_member's_sign": {"agree": 2, "disagree": 0}, "on_each_pair's_order": {"agree": 1, "disagree": 0}}, "rev-vdW-DF2 against r²SCAN+rVV10": {"on_each_member's_sign": {"agree": 2, "disagree": 0}, "on_each_pair's_order": {"agree": 1, "disagree": 0}, "mean_difference": 0.25, "mean_absolute_difference_as_percent_of_the_mean_size": 11.8, "mean_absolute_difference_in_changes_between_members_as_percent_of_their_mean_size": 12.4}, "RPBE against r²SCAN+rVV10": {"on_each_member's_sign": {"agree": 2, "disagree": 0}, "on_each_pair's_order": {"agree": 1, "disagree": 0}, "mean_difference": 1.75, "mean_absolute_difference_as_percent_of_the_mean_size": 79.4, "mean_absolute_difference_in_changes_between_members_as_percent_of_their_mean_size": 83.5}}}]}